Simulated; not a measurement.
{"formula": "KBiMgI6", "space_group": "P312", "property": "refractive index and optical absorption", "method": {"name": "r²SCAN+rVV10 by independent particles, moved to HSE06's gap, without excitons, local fields, phonons or spin–orbit coupling", "program": "dft", "known_error": "In our tests on 54 crystals with direct gaps over 1.2 eV, it missed the refractive index measured below the gap by 3% on average, while Abbe numbers were about a quarter too high, and absorption near the edge was often only half the measured."}, "notes": ["The onsets share the error of HSE06's gap. In our tests on 56 compounds of Tl, Pb or Bi, HSE06 without spin–orbit coupling missed the measured gap by 0.5 eV on average, and was usually too wide.", "Coordinates of k are in the reciprocal axes of the conventional cell.", "The remaining notes are on the crystal's structure and ground state.", "Without spin–orbit coupling, the gap in r²SCAN+rVV10 of a compound of Pb, Bi or Po can be far wider than the real one, as it is in PbTe and Bi₂Te₃.", "With spin–orbit coupling a gap in r²SCAN+rVV10 is usually too narrow, so it needn't be nearer the real one than the gap without."], "caution": "Some of these results are doubtful; see the notes after them.", "values": {"refractive_index_at_long_wavelengths": 2.19, "electronic_permittivity": 4.78, "refractive_index_at_589_nm": 2.34, "refractive_index_at_589_nm_by_polarisation": {"across c": 2.37, "along c": 2.28}, "birefringence_at_long_wavelengths": 0.066, "birefringence_at_589_nm": 0.092, "abbe_number": 9.6, "onset_of_direct_absorption_at_1_per_μm_eV": 3.53, "onset_above_band_gap_eV": 0.03, "onset_of_direct_absorption_at_10_per_μm_eV": 3.67, "direct_absorption_at_589_nm_per_μm": 0, "efficiency_of_an_ideal_solar_cell_0.5_μm_thick_by_direct_absorption_percent": 1.1}, "structure": {"cell": {"a": 7.701, "c": 7.421}, "sites": [["K", "1a", 0, 0, 0], ["Bi", "1d", "1/3", "2/3", 0.5], ["Mg", "1f", "2/3", "1/3", 0.5], ["I", "6l", 0.3738, 0.0158, 0.2662]], "relaxed_in": "r²SCAN+rVV10", "starting_structure": "a calculated one from the Alexandria database"}, "ground_state": {"method": "r²SCAN+rVV10", "program": "dft", "energy_above_hull_meV_per_atom": 29, "magnetic_order": "none"}, "notes_on_the_results": {"notes": ["Every transition is moved up by 0.41 eV, which makes the least direct gap 3.53 eV, as in HSE06. The band gap in HSE06 is 3.50 eV, and without phonons nothing is absorbed between the two.", "The transition across r²SCAN+rVV10's least direct gap, at a point near k = (0.62, −0.31, 0.22), is allowed: its Kane energy 2|p|²/m is 1.12 eV, as a mean over polarisations (1.7 across c and 0.00 along c).", "The polarisations' onsets lie close together: their spread, from where one reaches 1 per μm to where all do, is 0.05 eV.", "Up to 11 eV, the mean ε₂, smoothed by 0.1 eV, has peaks of 11 at 4.1 eV and 6.0 at 7.4 eV.", "Spin–orbit coupling, which is left out, narrows the least direct gap by 1.19 eV, and may move the onsets by as much. The Abbe number would be lower, with the edge so near to blue light. A solar cell's efficiency could be far from this one."]}, "run_times": {"this_property": ["HSE06 single point with band energies (9 atoms, 3×3×3 k-mesh, bands at 6 k-points): 55 s on 16 vCPUs (Intel Xeon).", "r²SCAN+rVV10 single point with independent-particle optics (9 atoms, 4×4×4 k-mesh, 132 bands, k·p interpolation between the k-points): 75 s on 4 vCPUs (Intel Xeon).", "r²SCAN+rVV10 single point with independent-particle optics (9 atoms, 4×4×4 k-mesh, 1 k-point for the optics, 25 empty bands): 49 s on 4 vCPUs (Intel Xeon).", "Together these used 23 vCPU-minutes."]}}